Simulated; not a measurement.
{"formula": "PbCdF4", "space_group": "P4/mmm", "property": "effective masses", "method": {"name": "r²SCAN without spin–orbit coupling or phonons, as the bare bands' conductivity masses, averaged over each edge's carriers at 300 K", "program": "The DFT code and BoltzTraP2 26.3.1", "known_error": "In our tests against HSE06 with spin–orbit coupling, r²SCAN's mean masses were 8% off for the electrons of 12 semiconductors and 13% off for the holes of nine, which were mostly too light."}, "notes": ["A carrier's mass is the harmonic mean over directions.", "The distance to the next band is the least at one k-point, among the states within 0.1 eV of the edge.", "Spin–orbit coupling on its heavy atoms can change the masses markedly.", "The remaining notes are on the crystal's structure and ground state.", "Without spin–orbit coupling, the gap in r²SCAN of a halide of Tl or Pb is typically about 10% too narrow.", "With spin–orbit coupling a gap in r²SCAN is usually too narrow, so it needn't be nearer the real one than the gap without."], "values": {"electron_mass_mₑ": 0.5, "electron_density_of_states_mass_mₑ": 0.49, "effective_density_of_conduction_states_at_300_K_per_cm3": 8.6e+18, "conduction_bottom_at": "Z", "distance_to_the_next_conduction_band_eV": 3.53, "hole_mass_mₑ": 2.6, "hole_masses_by_direction_mₑ": {"in the ab plane": 3.6, "along c": 1.6}, "hole_density_of_states_mass_mₑ": 4.4, "effective_density_of_valence_states_at_300_K_per_cm3": 2.3e+20, "valence_top_at": "R", "distance_to_the_next_valence_band_eV": 1.67}, "structure": {"cell": {"a": 3.954, "c": 5.757}, "sites": [["Pb", "1a", 0, 0, 0], ["Cd", "1d", 0.5, 0.5, 0.5], ["F", "4i", 0, 0.5, 0.2712]], "relaxed_in": "r²SCAN", "starting_structure": "a calculated one, made by putting other elements into a structure from the Materials Project or the Crystallography Open Database and relaxing it with the learned potential PET-OMat"}, "ground_state": {"method": "r²SCAN", "program": "dft", "energy_above_hull_meV_per_atom": 21, "magnetic_order": "none"}, "notes_on_the_results": {"notes": ["The remaining notes are on the crystal's structure and ground state.", "The crystal's relaxation began in space group I4/mcm with 12 atoms in the primitive cell, and ended within 0.03 Å of the higher symmetry of space group P4/mmm."]}, "run_times": {"this_property": ["r²SCAN single point with band energies, 6 runs (6 atoms, 96 k-points): from 3 s (bands at 3 k-points) to 15 s (bands at 320 k-points) on 4 vCPUs, summing to 61 s.", "BoltzTraP2, band interpolation and Boltzmann transport (6 atoms, 2 bands, 373 irreducible k-points): 14 s on 4 vCPUs (AMD EPYC).", "Together these used 5.0 vCPU-minutes."]}}